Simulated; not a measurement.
{"formula": "In4Sn3O12", "space_group": "P-1", "property": "orbital make-up of the electronic states", "method": {"name": "r²SCAN, with Löwdin's projections of the states", "program": "our DFT code", "known_error": "In our tests on 61 crystals, our DFT code and VASP agreed within 0.05 eV on a centre and 1 point on a share nine times in ten, but another choice of orbitals often changes a share by 10 to 60% of itself, and typically moves a centre by 0.1 eV, or by 0.3 for an early metal's d and 0.7 for a metal's p."}, "notes": ["Our DFT code projects the states on free atoms' orbitals, made orthogonal by Löwdin's method, and our own script averages over energy, so counts and shares are approximate.", "A shell's centre is the mean energy of the middle 80% of its filled states, over all its element's atoms, and its marks are the means around their 10% and 90% points. Its count includes its share of the bonds, so a formally empty shell has one too.", "What a shell has below the lowest energy that is counted, as in the 2s bands of N, O and F, is left out, so its count can be short.", "Energies are from the valence-band top, and states are counted down to −12 eV, or −17 for In 5s and Sn 5s. A shell may have gaps between its marks, so its centre is a mean and needn't be a level. Weight in a distant band can pull a mark far out, and the centre too.", "The shares of the highest filled and the lowest empty state are means over any states that are degenerate with them. Those within 0.3 eV can differ, since a flatter band nearby can outweigh that state.", "The rest of the states lies in shells that aren't named, such as most elements' outer s, or in no orbital, as between the atoms.", "These states are calculated without spin–orbit coupling, which would split In 5p and Sn 5p.", "The remaining notes are on the crystal's structure and ground state.", "The gap of an oxide of Zn, Cd, In or tetravalent Sn in r²SCAN is often half the real one."], "structure": {"cell": {"a": 6.175, "b": 6.278, "c": 12.513, "alpha": 99.46, "beta": 99.6, "gamma": 99.27}, "sites": [["In", "2i", 0.105, 0.1345, 0.4068], ["In", "2i", 0.185, 0.3931, 0.6838], ["In", "2i", 0.2025, 0.396, 0.1857], ["In", "2i", 0.3623, 0.6845, 0.9484], ["Sn", "2i", 0.1017, 0.1415, 0.9087], ["Sn", "2i", 0.3588, 0.6758, 0.4486], ["Sn", "2i", 0.4942, 0.9945, 0.7473], ["O", "2i", 0.0745, 0.4132, 0.8415], ["O", "2i", 0.0869, 0.8368, 0.9626], ["O", "2i", 0.0904, 0.8188, 0.4601], ["O", "2i", 0.0952, 0.4228, 0.3424], ["O", "2i", 0.1818, 0.0452, 0.1999], ["O", "2i", 0.1816, 0.0555, 0.7039], ["O", "2i", 0.311, 0.4089, 0.0374], ["O", "2i", 0.3298, 0.4268, 0.5434], ["O", "2i", 0.4075, 0.7004, 0.2895], ["O", "2i", 0.4161, 0.6826, 0.7795], ["O", "2i", 0.4309, 0.1012, 0.9031], ["O", "2i", 0.4545, 0.1117, 0.4111]], "relaxed_in": "r²SCAN", "starting_structure": "a calculated one from the Materials Project"}, "values": {"filled_shells": {"In 5s": {"electrons_per_atom": 0.6, "centre_eV": -4.66, "lower_mark_eV": -6.3, "upper_mark_eV": -2.9}, "In 5p": {"electrons_per_atom": 0.7, "centre_eV": -2.88, "lower_mark_eV": -4.4, "upper_mark_eV": -1.3}, "Sn 5s": {"electrons_per_atom": 0.7, "centre_eV": -6.17, "lower_mark_eV": -7.1, "upper_mark_eV": -4.0}, "Sn 5p": {"electrons_per_atom": 0.9, "centre_eV": -3.45, "lower_mark_eV": -4.8, "upper_mark_eV": -1.7}, "O 2p": {"electrons_per_atom": 5.0, "centre_eV": -2.05, "lower_mark_eV": -4.9, "upper_mark_eV": -0.3}}, "shares_within_0.3_eV_of_the_valence_band_top_percent": {"O 2p": 96, "the rest": 3}, "shares_within_0.3_eV_of_the_conduction_band_bottom_percent": {"In 5s": 34, "Sn 5s": 27, "O 2p": 8, "In 5p": 2, "Sn 5p": 1, "the rest": 28}, "shares_of_the_highest_filled_state_percent": {"O 2p": 97, "the rest": 3}, "shares_of_the_lowest_empty_state_percent": {"In 5s": 38, "Sn 5s": 29, "O 2p": 2, "the rest": 30}}, "ground_state": {"method": "r²SCAN", "program": "our DFT code", "energy_above_hull_meV_per_atom": 39, "magnetic_order": "none"}, "run_times": {"this_property": ["Our DFT code, r²SCAN single point with density of states (38 atoms, 60 k-points, 450-point k-mesh for the density of states): 2.4 min on 16 vCPUs (AMD EPYC)."]}}